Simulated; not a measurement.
{"formula": "Ge(SO4)2", "space_group": "R3", "property": "large polarons", "method": {"name": "r²SCAN, by Fröhlich's model and Feynman's solution of it, from the band masses, the Born charges and the vibrations at Γ", "program": "dft", "known_error": "In our tests on six simple semiconductors and halides, the electrons' coupling lay within 20% of the value that follows from measurements in five (listed by Devreese, arXiv:cond-mat/0004497) and was half of it in CuCl (whose measured phonon we took from memory), and holes, edges of d or f bands and compounds of Pb, Bi or Po weren't tested."}, "notes": ["Masses are in electron masses, at the polar phonons' energy from each band edge, and α is the Fröhlich coupling. The model leaves out short-range forces, which can trap a carrier whatever its α.", "Here k is in the reciprocal vectors of the cell that is given.", "The remaining notes are on the crystal's structure and ground state.", "The gap in r²SCAN is typically 20 to 30% too narrow, by our tests."], "structure": {"cell": {"a": 7.937, "c": 21.949}, "sites": [["Ge", "3a", 0, 0, 0], ["Ge", "3a", 0, 0, 0.2032], ["Ge", "3a", 0, 0, 0.4934], ["S", "9b", 0.0089, 0.2853, 0.1001], ["S", "9b", 0.0434, 0.6689, 0.2652], ["O", "9b", 0.03, 0.1953, 0.4372], ["O", "9b", 0.0438, 0.8257, 0.5406], ["O", "9b", 0.0696, 0.2168, 0.1552], ["O", "9b", 0.0796, 0.5247, 0.4298], ["O", "9b", 0.0885, 0.2293, 0.0456], ["O", "9b", 0.1736, 0.7309, 0.9149], ["O", "9b", 0.1884, 0.7701, 0.3095], ["O", "9b", 0.197, 0.7471, 0.6156]], "relaxed_in": "r²SCAN", "starting_structure": "a guess, made by putting other elements into another crystal's structure, and relaxing or resizing it with learned potentials"}, "values": {"electron_frohlich_coupling": 2.66, "electron_polaron_binding_meV": 191, "electron_polaron_mass_m_e": 1.1, "hole_frohlich_coupling": 11.2, "hole_polaron_binding_meV": null, "hole_polaron_mass_m_e": null, "mean_longitudinal_polar_phonon_meV": 69}, "ground_state": {"method": "r²SCAN", "program": "dft", "energy_above_hull_meV_per_atom": 24, "magnetic_order": "none"}, "notes_on_the_results": {"notes": ["ε∞ is 2.74 and ε₀ is 6.88, and 1/ε∞ − 1/ε₀, as a mean over directions, is 0.220. The longitudinal polar modes that screen most lie between 32 and 146 meV. One mean stands for them only roughly.", "Electrons, at Γ: the conductivity mass is 0.66, and α uses ⟨√m⟩² = 0.66. Summed over the polar modes, α is 2.66, and with a mean phonon of 69 meV the length √(ħ/2mω) is 9.2 Å. The polaron is bound by 191 meV, and its mass is 1.1.", "Holes, at a point near k = (0, 0, 0.57): the conductivity mass is 10, and α uses ⟨√m⟩² = 12, over 2 bands. Summed over the polar modes, α is 11.15, and with a mean phonon of 69 meV the length √(ħ/2mω) is 2.2 Å. The polaron is bound by 1110 meV, and its mass is 2100. The bands' mixing, which is left out, would make the polaron heavier. The polaron's binding and mass count as no value, since so strongly coupled a carrier may well trap itself and hop, which a large polaron's model doesn't describe.", "The remaining notes are on the crystal's structure and ground state.", "The crystal lies 24 meV per atom above another structure of this formula, one from our own calculations in space group P-3, whose strongest bonds, judged by their lengths, form layers."]}, "run_times": {"this_property": ["r²SCAN DFPT Γ-point phonons, permittivity and Born charges with their ground state (33 atoms, 3×3×3 k-mesh, further k-points of its own for the field's response): 2.0 min on 16 vCPUs (Intel Xeon).", "r²SCAN single point with band energies, 2 runs (33 atoms, 3×3×3 k-mesh): 47 s (bands at 77 k-points) and 65 s (bands at 134 k-points) on 16 vCPUs (Intel Xeon).", "r²SCAN single point with band energies (33 atoms, 3×3×3 k-mesh, bands at 1 k-point): 21 s on 4 vCPUs (Intel Xeon).", "Together these used 64 vCPU-minutes."]}}